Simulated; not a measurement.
{"series": "H at the O vacancy of amorphous Al₂O₃ in a stack of amorphous Al₂O₃ on amorphous InGaZn₄O₇, by its depth at interface 1, amorphous InGaZn₄O₇ under amorphous Al₂O₃", "what_changes": "its depth, and with it the local bonds and strain, which differ from site to site", "about": "These values are gathered from the members' own records, and the series may have further members that aren't given here. A pair of members is compared in the methods that have both. The methods disagree on it if two put it in opposite orders, each by more than any stated margin, and it's otherwise too close to tell if one is within that margin. Signs are counted likewise. A percentage is null where the mean size is within the margin. Agreement between methods doesn't show that they're right.", "quantities": [{"quantity": "the binding energy against the free atoms or radicals, in eV, with the Fermi level at mid-gap in amorphous InGaZn₄O₇", "methods_and_checks": ["Plane-wave PAW DFT, with waves that fade out about a cutoff of 510 eV and end at 561, the one k-point (¼, ¼, ¼) and 0.01 eV of Gaussian smearing. The meta-GGA r²SCAN and the screened hybrid HSE06 each relaxed all the atoms, at a fixed lattice. The learned potential PET-MAD proposed the forms. Each defect is in its lowest held charge, and a group such as OH is whole unless a note says otherwise. A layer's band edges are calculated apart, in the same functional on a k-mesh, and lined up by the potential at its inner atoms. They are the bulk material's, and lack a thin layer's confinement, though a monolayer's are those of the lone sheet. A crystal's have r²SCAN's shift from spin–orbit coupling, which nothing else has, and a glass's lie in the tails of its bands. Against 10 measured activation energies of H₂'s reaction with dangling bonds and of the H's loss, with zero-point terms, HSE06 was 0.35 eV off on average (16% of their size). That missed our marks, but beat predicting no change between like cases. The others' mean misses were: HISS 0.36 eV (17%), r²SCAN 0.39 eV (18%). At the Si and Ge of a channel, its barriers counted from H₂ in the gas were on average 0.33 eV too low (21%), and its energies to free an H atom 0.48 eV too high (18%). Some of the measured barriers count from H₂ dissolved in the oxide, which could move that first error by 0.1 eV (6%) either way. Those are all in Si, SiGe, SiC or SiO₂, and no other material's, passivant's or step's energy was checked. r²SCAN's anharmonic X–H stretches were on average 2.6% from 12 measured ones, some of them on free surfaces. That failed our check, as it did no better between like cases than predicting no change. Against 10 measured levels of dangling bonds at Si and SiC under SiO₂, HSE06 was 0.58 eV off on average (28% of the gap). That failed our check, as it did no better between like cases than predicting no change. On Si its +1/0 levels were on average 0.31 eV too low (28%), and its 0/−1 levels 0.13 eV too high (12%). On SiC those of a C adatom over a second-layer C, which may not be the measured centre, were 2.01 eV too high (62%). Against 46 measured levels of main-group defects in bulk crystals, placed in the middle of such stacks' channels, HSE06 gave a value for 43, and was 0.13 eV off on average (7% of the gap). That missed our marks, but beat predicting no change between like cases. Against 24 measured levels of transition metals placed likewise, HSE06 was 0.18 eV off on average (13% of the gap). That passed our check. Against 9 measured levels in insulators, which are less surely assigned, HSE06 gave a value for 7, and was 0.54 eV off on average (8% of the insulator's calculated gap), mostly too low. That missed our marks, but beat predicting no change between like cases. Against 36 measured valence offsets at insulators, HSE06 was 0.73 eV off on average (36% of their size), mostly too low. That missed our marks, but beat predicting no change between like cases. HSE06's isotropic hyperfine couplings were a median of 22% from 9 measured ones. That missed our marks, but beat predicting no change between like cases."], "members": [{"member": "at a depth of 0.1 Å (O255, which was bonded to two Al and two Zn)", "note": "At mid-gap HSE06 has the charge +2 when bare, and +3 with the passivant. In HSE06's charge +3 the passivant has left the vacancy's neighbours, and bonds only to O245. That charge's energies and levels are those of the open vacancy with the passivant beside it. In HSE06's charge +2 the passivant has left the vacancy's neighbours, and bonds only to O78. That charge's energies and levels are those of the open vacancy with the passivant beside it. Bare: In r²SCAN charge +2 lies 1.45 eV lower, by its relaxation alone, once the defect has moved to a site nearby, which isn't counted here. With the passivant: In r²SCAN charge +3 lies 0.63 eV lower, by its relaxation alone, once the defect has moved to a site nearby, which isn't counted here. With the passivant: In HSE06 these atoms have left their sites in the clean stack, by up to 1.5 Å: in charge +2, Ga8. The energies and levels of such a charge include that rearrangement. With the passivant: In HSE06's charge +3 and +2 the stack has rebonded well beyond the defect, and an atom over 5 Å away has moved by over 1 Å. Its energy and levels include that rearrangement."}, {"member": "at a depth of 0.7 Å (O94, which was bonded to two Al and one Zn)", "note": "At mid-gap HSE06 has the charge +2 when bare, and +3 with the passivant. In HSE06's charge +3 the passivant has left the vacancy's neighbours, and bonds only to O96. That charge's energies and levels are those of the open vacancy with the passivant beside it. In HSE06's charge +2 the passivant has left the vacancy's neighbours, and bonds only to O257. That charge's energies and levels are those of the open vacancy with the passivant beside it. Bare: In HSE06 these atoms have left their sites in the clean stack, by up to 2.1 Å: in charge +2, +1 and 0, Al163. The energies and levels of such a charge include that rearrangement. Bare: In charge +2 the atoms ended in different forms in HSE06 and r²SCAN, so part of their difference is one of structure. With the passivant: In HSE06 these atoms have left their sites in the clean stack, by up to 2.0 Å: in charge +3, Zn48, Al157 and Al163; in charge +2 and +1, Al157. The energies and levels of such a charge include that rearrangement. With the passivant: In HSE06's charge +3 the stack has rebonded well beyond the defect, and an atom over 5 Å away has moved by over 1 Å. Its energy and levels include that rearrangement."}, {"member": "at a depth of 1.9 Å (O101, which was bonded to four Al)", "note": "At mid-gap HSE06 has the charge +2 when bare, and +3 with the passivant. In HSE06's charge +3 the passivant has left the vacancy's neighbours, and bonds only to O257. That charge's energies and levels are those of the open vacancy with the passivant beside it.", "HSE06": 3.67, "HISS": 3.81, "r²SCAN": 3.36}, {"member": "at a depth of 5.2 Å (O250, which was bonded to three Al)", "note": "At mid-gap HSE06 has the charge +2 when bare, and +3 with the passivant. In HSE06's charge +3 the passivant has left the vacancy's neighbours, and bonds only to O73. The vacancy has itself moved or spread, so that charge's energies and levels include a rearrangement. In HSE06's charge +1 the passivated vacancy has moved or spread, by the test that the bare one has. Such a charge's energies and levels include that rearrangement. Bare: In r²SCAN charge +2 lies 0.51 eV lower, by its relaxation alone, once the defect has moved to a site nearby, which isn't counted here. Bare: In HSE06 these atoms have left their sites in the clean stack, by up to 1.8 Å: in charge +2, Al160. The energies and levels of such a charge include that rearrangement. With the passivant: In HSE06 these atoms have left their sites in the clean stack, by up to 1.7 Å: in charge +3 and +1, O243. The energies and levels of such a charge include that rearrangement. With the passivant: In charge +3 the atoms ended in different forms in HSE06 and r²SCAN, so part of their difference is one of structure.", "HSE06": 3.61, "HISS": 3.7, "r²SCAN": 3.35}]}, {"quantity": "the energy that passivation takes up, in eV, with atoms exchanged with their elements and the Fermi level at mid-gap in amorphous InGaZn₄O₇", "methods_and_checks": ["Plane-wave PAW DFT, with waves that fade out about a cutoff of 510 eV and end at 561, the one k-point (¼, ¼, ¼) and 0.01 eV of Gaussian smearing. The meta-GGA r²SCAN and the screened hybrid HSE06 each relaxed all the atoms, at a fixed lattice. The learned potential PET-MAD proposed the forms. Each defect is in its lowest held charge, and a group such as OH is whole unless a note says otherwise. A layer's band edges are calculated apart, in the same functional on a k-mesh, and lined up by the potential at its inner atoms. They are the bulk material's, and lack a thin layer's confinement, though a monolayer's are those of the lone sheet. A crystal's have r²SCAN's shift from spin–orbit coupling, which nothing else has, and a glass's lie in the tails of its bands. Against 10 measured activation energies of H₂'s reaction with dangling bonds and of the H's loss, with zero-point terms, HSE06 was 0.35 eV off on average (16% of their size). That missed our marks, but beat predicting no change between like cases. The others' mean misses were: HISS 0.36 eV (17%), r²SCAN 0.39 eV (18%). At the Si and Ge of a channel, its barriers counted from H₂ in the gas were on average 0.33 eV too low (21%), and its energies to free an H atom 0.48 eV too high (18%). Some of the measured barriers count from H₂ dissolved in the oxide, which could move that first error by 0.1 eV (6%) either way. Those are all in Si, SiGe, SiC or SiO₂, and no other material's, passivant's or step's energy was checked. r²SCAN's anharmonic X–H stretches were on average 2.6% from 12 measured ones, some of them on free surfaces. That failed our check, as it did no better between like cases than predicting no change. Against 10 measured levels of dangling bonds at Si and SiC under SiO₂, HSE06 was 0.58 eV off on average (28% of the gap). That failed our check, as it did no better between like cases than predicting no change. On Si its +1/0 levels were on average 0.31 eV too low (28%), and its 0/−1 levels 0.13 eV too high (12%). On SiC those of a C adatom over a second-layer C, which may not be the measured centre, were 2.01 eV too high (62%). Against 46 measured levels of main-group defects in bulk crystals, placed in the middle of such stacks' channels, HSE06 gave a value for 43, and was 0.13 eV off on average (7% of the gap). That missed our marks, but beat predicting no change between like cases. Against 24 measured levels of transition metals placed likewise, HSE06 was 0.18 eV off on average (13% of the gap). That passed our check. Against 9 measured levels in insulators, which are less surely assigned, HSE06 gave a value for 7, and was 0.54 eV off on average (8% of the insulator's calculated gap), mostly too low. That missed our marks, but beat predicting no change between like cases. Against 36 measured valence offsets at insulators, HSE06 was 0.73 eV off on average (36% of their size), mostly too low. That missed our marks, but beat predicting no change between like cases. HSE06's isotropic hyperfine couplings were a median of 22% from 9 measured ones. That missed our marks, but beat predicting no change between like cases."], "members": [{"member": "at a depth of 0.1 Å (O255, which was bonded to two Al and two Zn)", "note": "At mid-gap HSE06 has the charge +2 when bare, and +3 with the passivant. In HSE06's charge +3 the passivant has left the vacancy's neighbours, and bonds only to O245. That charge's energies and levels are those of the open vacancy with the passivant beside it. In HSE06's charge +2 the passivant has left the vacancy's neighbours, and bonds only to O78. That charge's energies and levels are those of the open vacancy with the passivant beside it. Bare: In r²SCAN charge +2 lies 1.45 eV lower, by its relaxation alone, once the defect has moved to a site nearby, which isn't counted here. With the passivant: In r²SCAN charge +3 lies 0.63 eV lower, by its relaxation alone, once the defect has moved to a site nearby, which isn't counted here. With the passivant: In HSE06 these atoms have left their sites in the clean stack, by up to 1.5 Å: in charge +2, Ga8. The energies and levels of such a charge include that rearrangement. With the passivant: In HSE06's charge +3 and +2 the stack has rebonded well beyond the defect, and an atom over 5 Å away has moved by over 1 Å. Its energy and levels include that rearrangement."}, {"member": "at a depth of 0.7 Å (O94, which was bonded to two Al and one Zn)", "note": "At mid-gap HSE06 has the charge +2 when bare, and +3 with the passivant. In HSE06's charge +3 the passivant has left the vacancy's neighbours, and bonds only to O96. That charge's energies and levels are those of the open vacancy with the passivant beside it. In HSE06's charge +2 the passivant has left the vacancy's neighbours, and bonds only to O257. That charge's energies and levels are those of the open vacancy with the passivant beside it. Bare: In HSE06 these atoms have left their sites in the clean stack, by up to 2.1 Å: in charge +2, +1 and 0, Al163. The energies and levels of such a charge include that rearrangement. Bare: In charge +2 the atoms ended in different forms in HSE06 and r²SCAN, so part of their difference is one of structure. With the passivant: In HSE06 these atoms have left their sites in the clean stack, by up to 2.0 Å: in charge +3, Zn48, Al157 and Al163; in charge +2 and +1, Al157. The energies and levels of such a charge include that rearrangement. With the passivant: In HSE06's charge +3 the stack has rebonded well beyond the defect, and an atom over 5 Å away has moved by over 1 Å. Its energy and levels include that rearrangement."}, {"member": "at a depth of 1.9 Å (O101, which was bonded to four Al)", "note": "At mid-gap HSE06 has the charge +2 when bare, and +3 with the passivant. In HSE06's charge +3 the passivant has left the vacancy's neighbours, and bonds only to O257. That charge's energies and levels are those of the open vacancy with the passivant beside it.", "HSE06": -1.4, "HISS": -1.55, "r²SCAN": -1.02}, {"member": "at a depth of 5.2 Å (O250, which was bonded to three Al)", "note": "At mid-gap HSE06 has the charge +2 when bare, and +3 with the passivant. In HSE06's charge +3 the passivant has left the vacancy's neighbours, and bonds only to O73. The vacancy has itself moved or spread, so that charge's energies and levels include a rearrangement. In HSE06's charge +1 the passivated vacancy has moved or spread, by the test that the bare one has. Such a charge's energies and levels include that rearrangement. Bare: In r²SCAN charge +2 lies 0.51 eV lower, by its relaxation alone, once the defect has moved to a site nearby, which isn't counted here. Bare: In HSE06 these atoms have left their sites in the clean stack, by up to 1.8 Å: in charge +2, Al160. The energies and levels of such a charge include that rearrangement. With the passivant: In HSE06 these atoms have left their sites in the clean stack, by up to 1.7 Å: in charge +3 and +1, O243. The energies and levels of such a charge include that rearrangement. With the passivant: In charge +3 the atoms ended in different forms in HSE06 and r²SCAN, so part of their difference is one of structure.", "HSE06": -1.35, "HISS": -1.44, "r²SCAN": -1.01}]}, {"quantity": "the level +3/+2 with the passivant, in eV over the valence edge of amorphous InGaZn₄O₇", "methods_and_checks": ["Plane-wave PAW DFT, with waves that fade out about a cutoff of 510 eV and end at 561, the one k-point (¼, ¼, ¼) and 0.01 eV of Gaussian smearing. The meta-GGA r²SCAN and the screened hybrid HSE06 each relaxed all the atoms, at a fixed lattice. The learned potential PET-MAD proposed the forms. Each defect is in its lowest held charge, and a group such as OH is whole unless a note says otherwise. A layer's band edges are calculated apart, in the same functional on a k-mesh, and lined up by the potential at its inner atoms. They are the bulk material's, and lack a thin layer's confinement, though a monolayer's are those of the lone sheet. A crystal's have r²SCAN's shift from spin–orbit coupling, which nothing else has, and a glass's lie in the tails of its bands. Against 10 measured activation energies of H₂'s reaction with dangling bonds and of the H's loss, with zero-point terms, HSE06 was 0.35 eV off on average (16% of their size). That missed our marks, but beat predicting no change between like cases. The others' mean misses were: HISS 0.36 eV (17%), r²SCAN 0.39 eV (18%). At the Si and Ge of a channel, its barriers counted from H₂ in the gas were on average 0.33 eV too low (21%), and its energies to free an H atom 0.48 eV too high (18%). Some of the measured barriers count from H₂ dissolved in the oxide, which could move that first error by 0.1 eV (6%) either way. Those are all in Si, SiGe, SiC or SiO₂, and no other material's, passivant's or step's energy was checked. r²SCAN's anharmonic X–H stretches were on average 2.6% from 12 measured ones, some of them on free surfaces. That failed our check, as it did no better between like cases than predicting no change. Against 10 measured levels of dangling bonds at Si and SiC under SiO₂, HSE06 was 0.58 eV off on average (28% of the gap). That failed our check, as it did no better between like cases than predicting no change. On Si its +1/0 levels were on average 0.31 eV too low (28%), and its 0/−1 levels 0.13 eV too high (12%). On SiC those of a C adatom over a second-layer C, which may not be the measured centre, were 2.01 eV too high (62%). Against 46 measured levels of main-group defects in bulk crystals, placed in the middle of such stacks' channels, HSE06 gave a value for 43, and was 0.13 eV off on average (7% of the gap). That missed our marks, but beat predicting no change between like cases. Against 24 measured levels of transition metals placed likewise, HSE06 was 0.18 eV off on average (13% of the gap). That passed our check. Against 9 measured levels in insulators, which are less surely assigned, HSE06 gave a value for 7, and was 0.54 eV off on average (8% of the insulator's calculated gap), mostly too low. That missed our marks, but beat predicting no change between like cases. Against 36 measured valence offsets at insulators, HSE06 was 0.73 eV off on average (36% of their size), mostly too low. That missed our marks, but beat predicting no change between like cases. HSE06's isotropic hyperfine couplings were a median of 22% from 9 measured ones. That missed our marks, but beat predicting no change between like cases."], "members": [{"member": "at a depth of 0.1 Å (O255, which was bonded to two Al and two Zn)", "note": "In HSE06 these two charges are never the lowest together. In HSE06's charge +3 the passivant has left the vacancy's neighbours, and bonds only to O245. That charge's energies and levels are those of the open vacancy with the passivant beside it. In HSE06's charge +2 the passivant has left the vacancy's neighbours, and bonds only to O78. That charge's energies and levels are those of the open vacancy with the passivant beside it. Bare: In r²SCAN charge +2 lies 1.45 eV lower, by its relaxation alone, once the defect has moved to a site nearby, which isn't counted here. With the passivant: In r²SCAN charge +3 lies 0.63 eV lower, by its relaxation alone, once the defect has moved to a site nearby, which isn't counted here. With the passivant: In HSE06 these atoms have left their sites in the clean stack, by up to 1.5 Å: in charge +2, Ga8. The energies and levels of such a charge include that rearrangement. With the passivant: In HSE06's charge +3 and +2 the stack has rebonded well beyond the defect, and an atom over 5 Å away has moved by over 1 Å. Its energy and levels include that rearrangement."}, {"member": "at a depth of 0.7 Å (O94, which was bonded to two Al and one Zn)", "note": "In HSE06 these two charges are never the lowest together. In HSE06's charge +3 the passivant has left the vacancy's neighbours, and bonds only to O96. That charge's energies and levels are those of the open vacancy with the passivant beside it. In HSE06's charge +2 the passivant has left the vacancy's neighbours, and bonds only to O257. That charge's energies and levels are those of the open vacancy with the passivant beside it. Bare: In HSE06 these atoms have left their sites in the clean stack, by up to 2.1 Å: in charge +2, +1 and 0, Al163. The energies and levels of such a charge include that rearrangement. Bare: In charge +2 the atoms ended in different forms in HSE06 and r²SCAN, so part of their difference is one of structure. With the passivant: In HSE06 these atoms have left their sites in the clean stack, by up to 2.0 Å: in charge +3, Zn48, Al157 and Al163; in charge +2 and +1, Al157. The energies and levels of such a charge include that rearrangement. With the passivant: In HSE06's charge +3 the stack has rebonded well beyond the defect, and an atom over 5 Å away has moved by over 1 Å. Its energy and levels include that rearrangement."}]}, {"quantity": "the level +3/+1 with the passivant, in eV over the valence edge of amorphous InGaZn₄O₇", "methods_and_checks": ["Plane-wave PAW DFT, with waves that fade out about a cutoff of 510 eV and end at 561, the one k-point (¼, ¼, ¼) and 0.01 eV of Gaussian smearing. The meta-GGA r²SCAN and the screened hybrid HSE06 each relaxed all the atoms, at a fixed lattice. The learned potential PET-MAD proposed the forms. Each defect is in its lowest held charge, and a group such as OH is whole unless a note says otherwise. A layer's band edges are calculated apart, in the same functional on a k-mesh, and lined up by the potential at its inner atoms. They are the bulk material's, and lack a thin layer's confinement, though a monolayer's are those of the lone sheet. A crystal's have r²SCAN's shift from spin–orbit coupling, which nothing else has, and a glass's lie in the tails of its bands. Against 10 measured activation energies of H₂'s reaction with dangling bonds and of the H's loss, with zero-point terms, HSE06 was 0.35 eV off on average (16% of their size). That missed our marks, but beat predicting no change between like cases. The others' mean misses were: HISS 0.36 eV (17%), r²SCAN 0.39 eV (18%). At the Si and Ge of a channel, its barriers counted from H₂ in the gas were on average 0.33 eV too low (21%), and its energies to free an H atom 0.48 eV too high (18%). Some of the measured barriers count from H₂ dissolved in the oxide, which could move that first error by 0.1 eV (6%) either way. Those are all in Si, SiGe, SiC or SiO₂, and no other material's, passivant's or step's energy was checked. r²SCAN's anharmonic X–H stretches were on average 2.6% from 12 measured ones, some of them on free surfaces. That failed our check, as it did no better between like cases than predicting no change. Against 10 measured levels of dangling bonds at Si and SiC under SiO₂, HSE06 was 0.58 eV off on average (28% of the gap). That failed our check, as it did no better between like cases than predicting no change. On Si its +1/0 levels were on average 0.31 eV too low (28%), and its 0/−1 levels 0.13 eV too high (12%). On SiC those of a C adatom over a second-layer C, which may not be the measured centre, were 2.01 eV too high (62%). Against 46 measured levels of main-group defects in bulk crystals, placed in the middle of such stacks' channels, HSE06 gave a value for 43, and was 0.13 eV off on average (7% of the gap). That missed our marks, but beat predicting no change between like cases. Against 24 measured levels of transition metals placed likewise, HSE06 was 0.18 eV off on average (13% of the gap). That passed our check. Against 9 measured levels in insulators, which are less surely assigned, HSE06 gave a value for 7, and was 0.54 eV off on average (8% of the insulator's calculated gap), mostly too low. That missed our marks, but beat predicting no change between like cases. Against 36 measured valence offsets at insulators, HSE06 was 0.73 eV off on average (36% of their size), mostly too low. That missed our marks, but beat predicting no change between like cases. HSE06's isotropic hyperfine couplings were a median of 22% from 9 measured ones. That missed our marks, but beat predicting no change between like cases."], "members": [{"member": "at a depth of 0.1 Å (O255, which was bonded to two Al and two Zn)", "note": "In HSE06's charge +3 the passivant has left the vacancy's neighbours, and bonds only to O245. That charge's energies and levels are those of the open vacancy with the passivant beside it. In HSE06's charge +2 the passivant has left the vacancy's neighbours, and bonds only to O78. That charge's energies and levels are those of the open vacancy with the passivant beside it. Bare: In r²SCAN charge +2 lies 1.45 eV lower, by its relaxation alone, once the defect has moved to a site nearby, which isn't counted here. With the passivant: In r²SCAN charge +3 lies 0.63 eV lower, by its relaxation alone, once the defect has moved to a site nearby, which isn't counted here. With the passivant: In HSE06 these atoms have left their sites in the clean stack, by up to 1.5 Å: in charge +2, Ga8. The energies and levels of such a charge include that rearrangement. With the passivant: In HSE06's charge +3 and +2 the stack has rebonded well beyond the defect, and an atom over 5 Å away has moved by over 1 Å. Its energy and levels include that rearrangement."}, {"member": "at a depth of 0.7 Å (O94, which was bonded to two Al and one Zn)", "note": "In HSE06's charge +3 the passivant has left the vacancy's neighbours, and bonds only to O96. That charge's energies and levels are those of the open vacancy with the passivant beside it. In HSE06's charge +2 the passivant has left the vacancy's neighbours, and bonds only to O257. That charge's energies and levels are those of the open vacancy with the passivant beside it. Bare: In HSE06 these atoms have left their sites in the clean stack, by up to 2.1 Å: in charge +2, +1 and 0, Al163. The energies and levels of such a charge include that rearrangement. Bare: In charge +2 the atoms ended in different forms in HSE06 and r²SCAN, so part of their difference is one of structure. With the passivant: In HSE06 these atoms have left their sites in the clean stack, by up to 2.0 Å: in charge +3, Zn48, Al157 and Al163; in charge +2 and +1, Al157. The energies and levels of such a charge include that rearrangement. With the passivant: In HSE06's charge +3 the stack has rebonded well beyond the defect, and an atom over 5 Å away has moved by over 1 Å. Its energy and levels include that rearrangement."}, {"member": "at a depth of 1.9 Å (O101, which was bonded to four Al)", "note": "In HSE06's charge +3 the passivant has left the vacancy's neighbours, and bonds only to O257. That charge's energies and levels are those of the open vacancy with the passivant beside it.", "HSE06": 2.87, "HISS": 3.5, "TASK": 1.79}, {"member": "at a depth of 5.2 Å (O250, which was bonded to three Al)", "note": "In HSE06's charge +3 the passivant has left the vacancy's neighbours, and bonds only to O73. The vacancy has itself moved or spread, so that charge's energies and levels include a rearrangement. In HSE06's charge +1 the passivated vacancy has moved or spread, by the test that the bare one has. Such a charge's energies and levels include that rearrangement. Bare: In r²SCAN charge +2 lies 0.51 eV lower, by its relaxation alone, once the defect has moved to a site nearby, which isn't counted here. Bare: In HSE06 these atoms have left their sites in the clean stack, by up to 1.8 Å: in charge +2, Al160. The energies and levels of such a charge include that rearrangement. With the passivant: In HSE06 these atoms have left their sites in the clean stack, by up to 1.7 Å: in charge +3 and +1, O243. The energies and levels of such a charge include that rearrangement. With the passivant: In charge +3 the atoms ended in different forms in HSE06 and r²SCAN, so part of their difference is one of structure.", "HSE06": 2.84, "HISS": 3.46, "TASK": 1.72}]}, {"quantity": "the level +2/+1 with the passivant, in eV over the valence edge of amorphous InGaZn₄O₇", "methods_and_checks": ["Plane-wave PAW DFT, with waves that fade out about a cutoff of 510 eV and end at 561, the one k-point (¼, ¼, ¼) and 0.01 eV of Gaussian smearing. The meta-GGA r²SCAN and the screened hybrid HSE06 each relaxed all the atoms, at a fixed lattice. The learned potential PET-MAD proposed the forms. Each defect is in its lowest held charge, and a group such as OH is whole unless a note says otherwise. A layer's band edges are calculated apart, in the same functional on a k-mesh, and lined up by the potential at its inner atoms. They are the bulk material's, and lack a thin layer's confinement, though a monolayer's are those of the lone sheet. A crystal's have r²SCAN's shift from spin–orbit coupling, which nothing else has, and a glass's lie in the tails of its bands. Against 10 measured activation energies of H₂'s reaction with dangling bonds and of the H's loss, with zero-point terms, HSE06 was 0.35 eV off on average (16% of their size). That missed our marks, but beat predicting no change between like cases. The others' mean misses were: HISS 0.36 eV (17%), r²SCAN 0.39 eV (18%). At the Si and Ge of a channel, its barriers counted from H₂ in the gas were on average 0.33 eV too low (21%), and its energies to free an H atom 0.48 eV too high (18%). Some of the measured barriers count from H₂ dissolved in the oxide, which could move that first error by 0.1 eV (6%) either way. Those are all in Si, SiGe, SiC or SiO₂, and no other material's, passivant's or step's energy was checked. r²SCAN's anharmonic X–H stretches were on average 2.6% from 12 measured ones, some of them on free surfaces. That failed our check, as it did no better between like cases than predicting no change. Against 10 measured levels of dangling bonds at Si and SiC under SiO₂, HSE06 was 0.58 eV off on average (28% of the gap). That failed our check, as it did no better between like cases than predicting no change. On Si its +1/0 levels were on average 0.31 eV too low (28%), and its 0/−1 levels 0.13 eV too high (12%). On SiC those of a C adatom over a second-layer C, which may not be the measured centre, were 2.01 eV too high (62%). Against 46 measured levels of main-group defects in bulk crystals, placed in the middle of such stacks' channels, HSE06 gave a value for 43, and was 0.13 eV off on average (7% of the gap). That missed our marks, but beat predicting no change between like cases. Against 24 measured levels of transition metals placed likewise, HSE06 was 0.18 eV off on average (13% of the gap). That passed our check. Against 9 measured levels in insulators, which are less surely assigned, HSE06 gave a value for 7, and was 0.54 eV off on average (8% of the insulator's calculated gap), mostly too low. That missed our marks, but beat predicting no change between like cases. Against 36 measured valence offsets at insulators, HSE06 was 0.73 eV off on average (36% of their size), mostly too low. That missed our marks, but beat predicting no change between like cases. HSE06's isotropic hyperfine couplings were a median of 22% from 9 measured ones. That missed our marks, but beat predicting no change between like cases."], "members": [{"member": "at a depth of 0.1 Å (O255, which was bonded to two Al and two Zn)", "note": "In HSE06 these two charges are never the lowest together. In HSE06's charge +3 the passivant has left the vacancy's neighbours, and bonds only to O245. That charge's energies and levels are those of the open vacancy with the passivant beside it. In HSE06's charge +2 the passivant has left the vacancy's neighbours, and bonds only to O78. That charge's energies and levels are those of the open vacancy with the passivant beside it. Bare: In r²SCAN charge +2 lies 1.45 eV lower, by its relaxation alone, once the defect has moved to a site nearby, which isn't counted here. With the passivant: In r²SCAN charge +3 lies 0.63 eV lower, by its relaxation alone, once the defect has moved to a site nearby, which isn't counted here. With the passivant: In HSE06 these atoms have left their sites in the clean stack, by up to 1.5 Å: in charge +2, Ga8. The energies and levels of such a charge include that rearrangement. With the passivant: In HSE06's charge +3 and +2 the stack has rebonded well beyond the defect, and an atom over 5 Å away has moved by over 1 Å. Its energy and levels include that rearrangement."}, {"member": "at a depth of 0.7 Å (O94, which was bonded to two Al and one Zn)", "note": "In HSE06 these two charges are never the lowest together. In HSE06's charge +3 the passivant has left the vacancy's neighbours, and bonds only to O96. That charge's energies and levels are those of the open vacancy with the passivant beside it. In HSE06's charge +2 the passivant has left the vacancy's neighbours, and bonds only to O257. That charge's energies and levels are those of the open vacancy with the passivant beside it. Bare: In HSE06 these atoms have left their sites in the clean stack, by up to 2.1 Å: in charge +2, +1 and 0, Al163. The energies and levels of such a charge include that rearrangement. Bare: In charge +2 the atoms ended in different forms in HSE06 and r²SCAN, so part of their difference is one of structure. With the passivant: In HSE06 these atoms have left their sites in the clean stack, by up to 2.0 Å: in charge +3, Zn48, Al157 and Al163; in charge +2 and +1, Al157. The energies and levels of such a charge include that rearrangement. With the passivant: In HSE06's charge +3 the stack has rebonded well beyond the defect, and an atom over 5 Å away has moved by over 1 Å. Its energy and levels include that rearrangement.", "HSE06": 1.16, "HISS": 1.58, "TASK": -0.07, "r²SCAN": 0.22}]}]}